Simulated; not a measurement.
{"formula": "Ca2AgRh3O8", "space_group": "R3m", "property": "altermagnetism and spin splitting", "method": {"name": "r²SCAN", "program": "dft", "known_error": "Its classing of a given order agreed with a second analysis for all 137 antiferromagnets in our tests, so it is as sure as the calculated order and structure."}, "notes": ["These values belong to the calculated collinear order, which may well not be the real one, and another order would have others.", "The remaining notes are on the crystal's structure and ground state.", "r²SCAN can choose the wrong magnetic order, or give one to a crystal that really has none."], "caution": "The crystal's structure or ground state is in some doubt; see the notes after the results.", "values": {"is_altermagnet": false, "largest_spin_moment_within_a_sphere_μB": 0.31}, "structure": {"cell": {"a": 6.262, "c": 15.953}, "sites": [["Ag", "3a", 0, 0, 0], ["Ca", "3a", 0, 0, 0.2499], ["Ca", "3a", 0, 0, 0.6308], ["Rh", "9b", 0.1672, 0.8328, 0.4618], ["O", "3a", 0, 0, 0.3968], ["O", "3a", 0, 0, 0.8591], ["O", "9b", 0.1495, 0.8505, 0.7327], ["O", "9b", 0.1855, 0.8145, 0.1951]], "relaxed_in": "r²SCAN", "starting_structure": "a calculated one from the Alexandria database"}, "ground_state": {"method": "r²SCAN", "program": "dft", "energy_above_hull_meV_per_atom": 69, "magnetic_order": "antiferromagnetic"}, "notes_on_the_results": {"notes": ["In the calculated order, spins are opposed in 2/3 of the Rh–Rh pairs at 3.12 Å and in none at 3.14 Å. The real crystal's pattern can be another.", "It isn't an altermagnet, since a translation takes one spin's atoms to the other's, which makes the two spins' bands the same at every k-point. None of the orders that were searched is one.", "The remaining notes are on the crystal's structure and ground state.", "In its magnetic order, a distortion shifts atoms by up to 0.01 Å, which is averaged out in the structure that is given.", "Without a U, the gap in r²SCAN of a compound with moments on an open d shell can be several times too narrow.", "The ground state leaves out spin–orbit coupling, which is strong on Rh, and can change or remove the moments, and with them the order and any gap."]}}